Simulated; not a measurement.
{"formula": "BaYAgO3", "space_group": "P2_1/m", "property": "lattice thermal conductivity", "of": {"temperature_K": 600}, "method": {"name": "the phonons' Boltzmann equation with three-phonon, four-phonon and isotope scattering, and wave-like tunnelling between branches, on forces from r²SCAN", "program": "The DFT code, phono3py 4.13 and FourPhonon 1.3, with our own scripts for the force constants", "known_error": "In our test of r²SCAN near 300 K on 7 crystals with such strongly damped phonons, it was typically a factor of 1.4 from the measured value, and mostly too low."}, "notes": ["The crystal is taken as perfectly ordered, and any mixing of its elements on one kind of site, as in a solid solution, would usually lower the conductivity, and greatly if their masses differ widely.", "The conductivity is a mean over directions, for the perfect lattice as it is at 0 K, whether or not that survives to this temperature.", "The force constants were fitted to the forces in 118 randomly displaced supercells, with Born charges found by perturbation theory with r²SCAN.", "The strongest bonds set the cubic forces' share, which says little of a loosely held atom.", "The carriers' medians are weighted by the heat that each mode carries, and that of the free path needn't be the product of the other two. These medians follow whichever modes still carry the heat, so more scattering can raise them.", "Branches are counted from the lowest at each wavevector.", "The phonons' mesh has 945 wavevectors, and a listed mode's share of the heat is that of all its equivalent wavevectors together. The modes nearest Γ also stand for the longer waves that the mesh misses, so their shares, and those of the lowest frequencies, depend on the mesh. The four-phonon rates are sampled at random, so the lifetime and share of a mode that is scattered mostly that way can be far off.", "Tunnelling between branches is in the conductivity, and is left out of the shares of the heat and of the medians.", "Wavevectors q are in the reciprocal axes of the conventional cell.", "The remaining notes are on the crystal's structure and ground state.", "r²SCAN puts Cu's and Ag's filled d levels too high, so such a compound's gap is typically 0.8 to 1.5 eV too narrow, and can close."], "caution": "Some of these results are doubtful; see the notes after them.", "values": {"conductivity_W_per_m_K": 1.6, "conductivity_by_axis_W_per_m_K": {"a": 1.4, "b": 1.8, "c": 1.6}, "isotopically_pure_conductivity_W_per_m_K": 1.6, "conductivity_in_100_nm_grains_W_per_m_K": 1.4, "conductivity_by_axis_within_one_100_nm_grain_W_per_m_K": {"a": 1.2, "b": 1.6, "c": 1.3}, "frequency_below_which_heat_is_carried_in_100_nm_grains_cm-1": {"50%": 53, "90%": 260}, "percent_of_heat_by_the_lowest_three_branches_in_100_nm_grains": 51, "lattice_thermal_diffusivity_mm2_per_s": 0.75, "isochoric_heat_capacity_MJ_per_m3_K": 2.15, "heat_carriers": {"median_free_path_nm": 11, "median_speed_km_per_s": 2.0, "median_lifetime_ps": 5.6, "percent_of_heat_capacity_that_carries_half_the_heat": 1.0}, "frequency_below_which_heat_is_carried_cm-1": {"50%": 39, "90%": 191}, "percent_of_heat_by_frequency_cm-1": {"0 to 50": 57, "50 to 100": 16, "100 to 150": 11, "150 to 200": 6, "200 to 250": 1, "250 to 300": 1, "300 to 350": 1, "350 to 400": 2, "over 400": 4}, "percent_of_heat_by_branch": {"1": 22, "2": 23, "3": 15, "4": 3, "5": 2, "6": 1, "7 to 36": 34}, "modes_that_carry_the_most_heat": [{"branch": 3, "at": "q = (0, 0, 1/7)", "equivalent_wavevectors": 2, "frequency_cm-1": 28, "speed_km_per_s": 5.0, "lifetime_ps": 24, "percent_of_heat": 3.0}, {"branch": 3, "at": "q = (1/9, 0, 0)", "equivalent_wavevectors": 2, "frequency_cm-1": 24, "speed_km_per_s": 4.2, "lifetime_ps": 21, "percent_of_heat": 2.0}, {"branch": 3, "at": "q = (1/9, 0, −1/7)", "equivalent_wavevectors": 2, "frequency_cm-1": 28, "speed_km_per_s": 4.3, "lifetime_ps": 20, "percent_of_heat": 1.9}, {"branch": 1, "at": "q = (0, 0, 1/7)", "equivalent_wavevectors": 2, "frequency_cm-1": 6, "speed_km_per_s": 1.6, "lifetime_ps": 130, "percent_of_heat": 1.8}, {"branch": 2, "at": "q = (0, 1/15, 1/7)", "equivalent_wavevectors": 4, "frequency_cm-1": 22, "speed_km_per_s": 2.6, "lifetime_ps": 26, "percent_of_heat": 1.7}, {"branch": 1, "at": "q = (1/9, 1/15, 0)", "equivalent_wavevectors": 4, "frequency_cm-1": 13, "speed_km_per_s": 2.0, "lifetime_ps": 37, "percent_of_heat": 1.5}, {"branch": 1, "at": "q = (0, 1/15, 0)", "equivalent_wavevectors": 2, "frequency_cm-1": 10, "speed_km_per_s": 1.8, "lifetime_ps": 68, "percent_of_heat": 1.4}, {"branch": 1, "at": "q = (1/9, 0, 0)", "equivalent_wavevectors": 2, "frequency_cm-1": 8, "speed_km_per_s": 1.6, "lifetime_ps": 95, "percent_of_heat": 1.4}], "heat_capacity_weighted_anharmonic_linewidth_percent_of_frequency": 6.4, "cubic_forces_at_classical_thermal_displacements_percent_of_harmonic": 27, "four_phonon_percent_of_heat_carrying_phonons_scattering": 19, "tunnelling_percent_of_conductivity": 20}, "structure": {"cell": {"a": 6.893, "b": 3.608, "c": 9.23, "beta": 104.18}, "sites": [["Ag", "2e", 0.1848, 0.25, 0.0023], ["Ba", "2e", 0.4601, 0.25, 0.6918], ["Y", "2e", 0.0376, 0.25, 0.3439], ["O", "2e", 0.131, 0.25, 0.7741], ["O", "2e", 0.2825, 0.25, 0.2306], ["O", "2e", 0.8083, 0.25, 0.4976]], "relaxed_in": "r²SCAN", "starting_structure": "a calculated one from the Alexandria database"}, "ground_state": {"method": "r²SCAN", "program": "dft", "energy_above_hull_meV_per_atom": 62, "magnetic_order": "none"}, "notes_on_the_results": {"notes": ["The conductivity would be 24% higher without four-phonon scattering, and unchanged in the relaxation-time approximation.", "Our own correction for the longest sound waves, which phono3py's mesh samples poorly, gives 9% of the conductivity.", "The grains' walls are taken to scatter every phonon. The conductivity in grains includes 0.33 W/(m K) of tunnelling, which was calculated again with the walls' scattering added to the modes' widths. The values by axis within one grain include tunnelling.", "Tunnelling isn't calculated again for the mean values without four-phonon scattering and with one isotope of each element, but is held at 0.33 W/(m K).", "By the fitted force constants, the lowest optical mode at Γ is 51 cm⁻¹, with 68% of its kinetic energy on Ba and 16% on Y; and the lowest mode of the waves that double the cell, at q = (0, 0, 1/2), is 16 cm⁻¹, moving the atoms mostly along a, with 53% of its kinetic energy on Ba, 31% on Y and 16% on O. Under 40 cm⁻¹ the fit can be off by tens of cm⁻¹, and can hide a weak instability. A mode can be low because its atoms are heavy, so these shares needn't show which atom is held most loosely.", "At 600 K its phonons are strongly damped. Heat then also shifts their frequencies, which is left out, and can change the value by a third or more.", "A separate calculation of its harmonic spectrum, by frozen waves, found no imaginary mode at its own wavevectors."]}, "run_times": {"this_property": ["Drawing of randomly displaced supercells: 2 s on 4 vCPUs (AMD EPYC).", "r²SCAN single point, 74 runs: from 7 s (48 atoms, 2×2×2 k-mesh) to 18 s (48 atoms, 8 k-points) on 16 vCPUs, summing to 14 min.", "r²SCAN single point, 48 runs: from 16 s (60 atoms, 2 k-points) to 33 s (36 atoms, 2×2×2 k-mesh) on 4 vCPUs (AMD EPYC), summing to 21 min.", "r²SCAN DFPT permittivity and Born charges with their ground state (12 atoms, 72 k-points, further k-points of its own for the field's response): 18 s on 16 vCPUs (AMD EPYC).", "phono3py and FourPhonon, phonon Boltzmann transport with three-phonon scattering and randomly sampled four-phonon processes, after a fit of force constants to given forces (12 atoms, 945 three-phonon q-points): 5.8 min on 16 vCPUs (Intel Xeon).", "Together these used 6.7 vCPU-hours."]}}